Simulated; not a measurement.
{"molecule": "GeH(CF3)", "what": "The cross section and rate for the ionisation of hydrido(trifluoromethyl)germanium by electrons, with its polarisability, in the gas", "formula": "CHF3Ge", "ligands": {"CF3": "trifluoromethyl"}, "about": "Each species is calculated as one molecule in vacuum, in its lowest form found. Molecules are chosen to fill series, and some have never been made.", "series": ["The ions of MH(CF3), in the gas", "The ions of GeHX, in the gas", "The ions of GeHₙ(CF3), in the gas"], "method": {"structure": "The lowest form found of the neutral, a singlet, from starts that the learned potential OrbMol-v2 proposed. It was relaxed in ωB97X-D3(BJ), in PySCF.", "cross_section": "The binary-encounter-Bethe (BEB) model of Kim and Rudd (Phys. Rev. A 50, 3954), a formula with no fitted constant, on the binding and kinetic energies of Hartree–Fock orbitals from PySCF 2.15.1. Those are in def2-TZVP. The level with the largest share (94%) of the orbital that ωB97X-D3(BJ)'s ion lacks is moved to ωB97M-V's vertical ionisation energy, as is any that lies above that, and the others keep Hartree–Fock's energies, which are often too deep. The rates depend strongly on those levels, so they're rougher than the peak. It's the total over all the ions that a collision gives, but leaves out excitation followed by autoionisation. Orbitals of like energies are listed together. Atoms beyond Ne have that basis uncontracted, and SBKJC core potentials, after Huo and Kim (Chem. Phys. Lett. 319, 576). Ionisation from those cores is left out.", "on_G₀W₀'s_levels": "The same sum, on ωB97X-D3(BJ)'s orbitals in that basis, with their binding energies from PySCF's G₀W₀ (density-fitted, by analytic continuation), and with no level moved. Each estimates a band of the photoelectron spectrum, without spin–orbit coupling, though beyond about 20 eV a real band often breaks up into satellites. Levels that DFT puts deeper than 40 eV only keep DFT's energies, and are marked so. A level's make-up is Löwdin's, in the free atoms' orbitals.", "dipole_and_polarisability": "ωB97M-V without its VV10 term, in PySCF, with all electrons in x2c-TZVPPall and diffuse functions. The polarisability is the electronic part alone, from the dipole in small static fields."}, "checks_against_measurements": ["On 13 measured peak cross sections of main-group molecules (etchants, CO2 and halides of Si, Ga, Ge and Sn), BEB on Hartree–Fock's levels is off by a mean of 1.54 Å² (20.6%), and it misses the limits that were set beforehand (20% in values, 50% in their differences, and 85% of those with the right sign). Its mean signed error is -9.8%, and its largest is 3.71 Å². Its differences between related molecules are 38% off, and 10 of the 11 that are clearly not zero have the right sign. On those 13, BEB on G₀W₀'s levels is off by 22.7%, and misses the limits too. On 7 more (alcohols, oxides of nitrogen and C2H2), which are too few to judge, the two are off by 12.5% and 20.6%, or 16.1% and 19.5% with a rough value for SiMe4.", "The rates, and the cross sections away from the peak, aren't checked.", "On 240 measured photoelectron bands up to 20 eV, of 50 small closed-shell molecules with no metal (matched in order), G₀W₀ is off by a mean of 0.24 eV (1.6%) and at most 1.0 eV, which passes the limit of 3% that was set beforehand. On 58 measured first bands of closed shells, many with heavy atoms, G₀W₀ is off by a mean of 0.15 eV (1.3%) and at most 0.5 eV, which passes the limit of 3% that was set beforehand. Radicals' aren't checked.", "On 16 measured polarisabilities (of hydrides, halides, three metallocenes and OsO4), ωB97M-V is off by a mean of 0.31 Å³ (3.6%), which passes the limit of 6% that was set beforehand, as do its trends. It had no case like this one, so this counts as unchecked."], "vertical_ionisation_energy_eV": {"ωB97M-V": 9.99, "PBE0-D3(BJ)": 9.88, "r²SCAN-D4": 9.79, "B2GP-PLYP-D3(BJ)": 10.02, "CCSD(T)": 10.16}, "Hartree–Fock_orbitals_[binding_eV,kinetic_eV,electrons]": [[10.1, 19.9, 2, "moved to the ionisation energy"], [12.6, 38.9, 2], [17.3, 94.2, 2], [17.7, 89.8, 4], [18.1, 38.2, 2], [18.9, 84.6, 4], [21.8, 75.4, 4], [22.2, 52.3, 2], [26.0, 75.6, 2], [44.0, 105.5, 4], [46.5, 91.9, 2], [312.2, 436.5, 2], [716.3, 1013.4, 6]], "BEB_cross_section_Å²": {"10 eV": 0.00168, "12 eV": 0.35, "15 eV": 0.995, "20 eV": 2.08, "30 eV": 4.41, "50 eV": 6.69, "70 eV": 7.49, "100 eV": 7.67, "200 eV": 6.62, "500 eV": 4.2, "1000 eV": 2.63}, "its_peak": {"eV": 93, "Å²": 7.69}, "BEB_rate_coefficient_for_Maxwellian_electrons_m³_per_s": {"kT = 2 eV": {"value": 1.7e-16, "with_the_methods'_highest_and_lowest_ionisation_energies": [1.5e-16, 1.9e-16]}, "kT = 3 eV": {"value": 1.3e-15, "with_the_methods'_highest_and_lowest_ionisation_energies": [1.2e-15, 1.4e-15]}, "kT = 5 eV": {"value": 8.3e-15, "with_the_methods'_highest_and_lowest_ionisation_energies": [8e-15, 8.7e-15]}, "kT = 10 eV": {"value": 4.5e-14, "with_the_methods'_highest_and_lowest_ionisation_energies": [4.4e-14, 4.6e-14]}}, "on_G₀W₀'s_levels": {"G₀W₀_levels_[binding_eV,kinetic_eV,electrons,make-up]": [[10.1, 26.4, 2, "50% Ge 4p, 20% Ge 4s"], [11.8, 40.9, 2, "28% Ge 4p, 26% H 1s"], [14.9, 96.2, 2, "100% F 2p"], [15.5, 91.1, 4, "98% F 2p"], [16.5, 85.1, 4, "99% F 2p"], [16.7, 43.4, 2, "43% F 2p, 36% Ge 4s"], [19.7, 77.0, 4, "76% F 2p"], [19.8, 41.0, 2, "37% F 2p, 29% C 2p"], [23.1, 77.2, 2, "51% F 2p, 21% C 2s"], [37.7, 105.9, 4, "83% F 2s"], [40.1, 90.3, 2, "70% F 2s"], [285.7, 436.0, 2, "100% C 1s", "DFT's"], [674.5, 1012.8, 6, "100% F 1s", "DFT's"]], "BEB_cross_section_Å²": {"12 eV": 0.291, "15 eV": 0.939, "20 eV": 2.39, "30 eV": 5.12, "50 eV": 7.68, "70 eV": 8.55, "100 eV": 8.73, "200 eV": 7.5, "500 eV": 4.73, "1000 eV": 2.96}, "its_peak": {"eV": 92, "Å²": 8.75}, "BEB_rate_coefficient_for_Maxwellian_electrons_m³_per_s": {"kT = 2 eV": 1.6e-16, "kT = 3 eV": 1.3e-15, "kT = 5 eV": 9.1e-15, "kT = 10 eV": 5.1e-14}, "agreement": "Its first level, at 10.10 eV, is 1% above ωB97M-V's vertical ionisation energy. Its peak is 14% above that on Hartree–Fock's levels, and its rate at kT = 3 eV is 2% above theirs."}, "in_ωB97M-V": {"dipole_moment_D": 2.49, "mean_polarisability_Å³": 7.34}, "atoms_in_ωB97X-D3(BJ)_Å": "Ge 0.000 0.000 0.000; H -1.315 0.684 -0.553; F 2.413 0.727 -1.389; C 1.084 0.971 -1.453; F 0.685 0.585 -2.692; F 0.941 2.316 -1.385", "run_times": ["ωB97X-D3(BJ) relaxations of a neutral species, with its vibrations, and its single points in four functionals and with spin–orbit coupling, and its ions at that structure, its Hartree–Fock orbitals and its dipole in small fields, in PySCF (6 atoms): 428 s on 4 vCPUs (AMD EPYC).", "ωB97X-D3(BJ) single points of a neutral and its cation, with the neutral's Hartree–Fock orbitals and G0W0 levels, in PySCF (6 atoms): 54 s on 4 vCPUs (Intel Xeon)."]}